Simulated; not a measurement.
{"formula": "Bi2Sn5S8", "space_group": "P-3m1", "property": "electric field gradients and quadrupole couplings", "method": {"name": "r²SCAN+rVV10", "program": "dft", "known_error": "In our tests on 74 crystals, 83 quadrupole couplings of various elements lay typically 10% from the measured ones, and within 25% four times in five, though small ones can be far off."}, "notes": ["The gradients are for atoms at rest. Vzz is the tensor's principal value of largest size. A coupling is the size of eQVzz/h, for the isotope's tabulated quadrupole moment Q (Stone, IAEA, INDC(NDS)-0833, 2021, and for Bi arXiv:2503.19488). A site's number counts its element's sites in the structure's order. The gradients are calculated with harder PAW data than usual, which can change the gradients at elements other than Bi by about a tenth.", "Spin–orbit coupling is left out, which can move the gradients at and beside Bi and Sn. In our tests it moved some heavy elements' by next to nothing, and Bi's in Bi₂Se₃ by over half."], "caution": "Some of these results are doubtful; see the notes after them.", "values": {"sites": {"Bi": {"Vzz_1e21_V_per_m2": -0.42, "asymmetry": 0.0, "Vzz_axis": "along c", "isotope": "209Bi", "quadrupole_coupling_size_MHz": 4.28, "highest_NQR_line_MHz": 0.713}, "Sn1": {"Vzz_1e21_V_per_m2": 0.03}, "Sn2": {"Vzz_1e21_V_per_m2": -0.05, "asymmetry": 0.0}, "Sn3": {"Vzz_1e21_V_per_m2": -0.28, "asymmetry": 0.0}, "S1": {"Vzz_1e21_V_per_m2": 0.62, "asymmetry": 0.0, "isotope": "33S", "quadrupole_coupling_size_MHz": 1.04, "highest_NQR_line_MHz": 0.518}, "S2": {"Vzz_1e21_V_per_m2": 1.59, "asymmetry": 0.0, "isotope": "33S", "quadrupole_coupling_size_MHz": 2.67, "highest_NQR_line_MHz": 1.33}, "S3": {"Vzz_1e21_V_per_m2": -4.1, "asymmetry": 0.0, "isotope": "33S", "quadrupole_coupling_size_MHz": 6.89, "highest_NQR_line_MHz": 3.44}, "S4": {"Vzz_1e21_V_per_m2": 0.45, "asymmetry": 0.0, "isotope": "33S", "quadrupole_coupling_size_MHz": 0.761, "highest_NQR_line_MHz": 0.381}}}, "structure": {"cell": {"a": 4.063, "c": 26.067}, "sites": [["Bi", "2c", 0, 0, 0.3942], ["Sn", "1a", 0, 0, 0], ["Sn", "2d", "1/3", "2/3", 0.1293], ["Sn", "2d", "1/3", "2/3", 0.741], ["S", "2c", 0, 0, 0.1935], ["S", "2d", "1/3", "2/3", 0.3223], ["S", "2d", "1/3", "2/3", 0.5524], ["S", "2d", "1/3", "2/3", 0.9355]], "relaxed_in": "r²SCAN+rVV10", "starting_structure": "a calculated one, made by putting other elements into a structure from the Materials Project or the Crystallography Open Database and relaxing it with the learned potential PET-OMat"}, "ground_state": {"method": "r²SCAN+rVV10", "program": "dft", "energy_above_hull_meV_per_atom": 72, "magnetic_order": "none"}, "notes_on_the_results": {"notes": ["At Bi, a coarser mesh of k-points changes the gradient by 8%.", "By Löwdin's projections, Bi's p orbital along the axis of Vzz holds 0.74 electrons, and the two across it 0.74 each on average. These counts move charge from anions to cations, so they compare only between sites with like neighbours, and to about 0.03 electron. In our tests an imbalance of under 0.2 electron followed the gradient poorly.", "At Sn1, Sn2, Sn3, S1, S2, S3 and S4, a coarser mesh of k-points may change the gradient by up to a quarter, or by 0.04 × 10²¹ V/m² where it is small.", "At Sn1 the asymmetry comes out as 0.00. Only Vzz is given as a value, and it shows only that the gradient is near zero, since in a metal so small a one may be mostly the k-mesh's noise.", "The remaining notes are on the crystal's structure and ground state.", "The ground state's bands, in r²SCAN+rVV10, touch or overlap only slightly, and that functional can close a real gap.", "Spin–orbit coupling takes the ground state's density of states at the Fermi level from 0.01 to 0.06 per eV per atom."]}, "run_times": {"this_property": ["r²SCAN+rVV10 single point with electric field gradients, 2 runs (15 atoms, 800 eV cutoff): 33 s (288 k-points) and 36 s (576 k-points) on 16 vCPUs (AMD EPYC).", "r²SCAN+rVV10 single point (15 atoms, 288 k-points): 15 s on 16 vCPUs (AMD EPYC).", "Together these used 22 vCPU-minutes."]}}